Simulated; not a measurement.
{"formula": "YSc2Mg", "space_group": "P4mm", "property": "orbital make-up of the electronic states", "method": {"name": "r²SCAN, with Löwdin's projections of the states", "program": "our DFT code", "known_error": "In our tests on 61 crystals, our DFT code and VASP agreed within 0.05 eV on a centre and 1 point on a share nine times in ten, but another choice of orbitals often changes a share by 10 to 60% of itself, and typically moves a centre by 0.1 eV, or by 0.3 for an early metal's d and 0.7 for a metal's p."}, "notes": ["Our DFT code projects the states on free atoms' orbitals, made orthogonal by Löwdin's method, and our own script averages over energy, so counts and shares are approximate.", "A shell's centre is the mean energy of the middle 80% of its filled states, over all its element's atoms, and its marks are the means around their 10% and 90% points. Its count includes its share of the bonds, so a formally empty shell has one too.", "Energies are from the Fermi level, and states are counted down to −17 eV. A shell may have gaps between its marks, so its centre is a mean and needn't be a level. Weight in a distant band can pull a mark far out, and the centre too.", "Densities of states are of both spins, and are converged to about 5%, except beside narrow peaks and in dips. Those at the Fermi level are averaged over about 0.1 eV, so beside a steep edge they take in its tail.", "The rest of the states lies in shells that aren't named, such as most elements' outer s, or in no orbital, as between the atoms. Most metals' empty p shells aren't projected on, so their neighbours' counts and shares take in part of that weight.", "The d shells of Y and Sc are wide enough to take in part of the neighbours' states, so their weight in the filled states and at the Fermi level can be too high.", "The remaining notes are on the crystal's structure and ground state.", "r²SCAN can give a metal moments that are too large, or that the real one lacks, and can choose the wrong order."], "caution": "The crystal's structure or ground state is in some doubt; see the notes after the results.", "values": {"filled_shells": {"Y 4d": {"electrons_per_atom": 2.3, "centre_eV": -1.04, "lower_mark_eV": -2.5, "upper_mark_eV": -0.3}, "Sc 3d": {"electrons_per_atom": 1.9, "centre_eV": -0.88, "lower_mark_eV": -2.1, "upper_mark_eV": -0.2}}, "states_at_the_fermi_level_per_eV_per_atom": 0.91, "mean_states_per_eV_per_atom_in_ranges_from_the_fermi_level": {"−1.5 to 0 eV": 1.03, "−0.3 to 0 eV": 0.88, "0 to 0.3 eV": 0.88, "0 to 1.5 eV": 1.22}, "shares_at_the_fermi_level_percent": {"Sc 3d": 49, "Y 4d": 26, "the rest": 25}, "states_at_the_fermi_level_per_eV_per_atom_of_its_element": {"Y 4d": 0.95, "Sc 3d": 0.88}}, "structure": {"cell": {"a": 3.543, "c": 8.425}, "sites": [["Y", "1a", 0, 0, 0], ["Sc", "1a", 0, 0, 0.4955], ["Sc", "1b", 0.5, 0.5, 0.7293], ["Mg", "1b", 0.5, 0.5, 0.2674]], "relaxed_in": "r²SCAN", "starting_structure": "a calculated one from the Alexandria database"}, "ground_state": {"method": "r²SCAN", "program": "our DFT code", "energy_above_hull_meV_per_atom": 54, "magnetic_order": "ferrimagnetic", "kind_of_order_is_decided_in_this_method": false}, "notes_on_the_results": {"notes": ["Within 1.5 eV of the Fermi level the density of states, per eV and atom and averaged over about 0.1 eV, is highest (2.01) at +0.70 eV. It stays above half of that from +0.43 to +0.97 eV. Within 1.5 eV of the Fermi level it is lowest (0.61) at the lower end of that range.", "The remaining notes are on the crystal's structure and ground state.", "The magnetic order is undecided, since the lowest states are too close to rank with confidence."]}, "run_times": {"this_property": ["Our DFT code, r²SCAN single point with density of states (4 atoms, 500 k-points, 2,888-point k-mesh for the density of states, spin-polarised): 29 s on 16 vCPUs (AMD EPYC)."]}}